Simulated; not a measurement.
{"property": "XPS core-level shifts at a defect", "host": "monoclinic HfO₂", "formula": "HfO2", "space_group": "P2_1/c", "defect": "S on a site of O next to Y on a site of Hf", "symbol": "S_O–Y_Hf(+3)", "charge": 3, "series": ["Core-level shifts of S in monoclinic HfO₂", "Core-level shifts of Y in monoclinic HfO₂", "Core-level shifts of the host's atoms around a guest on a site of O next to Y on a site of Hf in monoclinic HfO₂"], "method": "Every value is calculated by DFT, and not measured, in the plane-wave PAW program VASP 6.6.1. The cell has 144 sites, on a lattice from r²SCAN in our DFT code, with one mean-value k-point, a cutoff of 410 eV and the PAW files Hf_sv_GW, O, S_GW and Y_sv. The start is the lowest state of this charge in an earlier search of many sites, shapes and spins, in r²SCAN and HSE06. Its relaxation is in the meta-GGA r²SCAN, as a closed shell. That state's bonds, charges and core levels are used to choose at most three atoms, within 5.5 Å of the defect. On that structure, r²SCAN, the screened hybrid HSE06 and the GGA PBEsol give each one's binding energy as the difference of two total energies (ΔSCF), without and with a whole core hole. Its electron leaves the cell, the valence electrons relax, and the atoms and the other core electrons are held. The hole has no spin, and there is no spin–orbit coupling. Such an energy holds a constant of the PAW file, so only its shift is given, from a reference in the same supercell. Our own code aligns each cell with the perfect one by its far atoms' core levels, and takes out the potential of a charged defect's images, as Kumagai and Oba's point charges (Phys. Rev. B 89, 195205) in the crystal's calculated static permittivity. Bader charges are from critic2, with the smooth valence density summed in the whole density's basins, so they can differ from all-electron ones. The warm-ups start from neutral atoms' density, which in a charged cell draws a harmless warning from VASP's mixer (BRMIX).", "definitions": "A positive shift is to a higher binding energy. It's that between two peaks of one sample, with one Fermi level, in the limit of few defects. A defect that moves the Fermi level also moves all the peaks together, which isn't counted. A charged defect's own potential is counted, with no screening by free carriers or by a nearby defect of the other sign. The initial-state part is from the Kohn–Sham core level in the ground state, and the screening part is the rest, which is negative where the electrons screen the hole better than at the reference. The final state is the one that an SCF with a closed shell reached, and there are no satellites, widths or intensities. Few atoms lie beside a dilute defect, so a shift doesn't show that its peak could be seen. A small v is a vacancy.", "lab_check": "This method missed its lab check, whose mark was a mean miss of 25%. On 36 shifts of a host's atom with one or two known bonds changed, r²SCAN's mean miss was 0.63 eV, or 56% of the measured shifts' mean size (59% in HSE06 and 52% in PBEsol). Of the 34 that were measured at 0.3 eV or more, it gave 33 the right sign and 1 almost no shift, but it gave the smaller shift of Si–H in silicon the wrong sign. All are lines of O, C, Si, Ge or As, so no metal's line was checked, and none was measured at a lone defect in a bulk crystal. They are of the same bond at a surface, at an interface or in a film, where its strain, screening and charge differ. Our shift was too large in 13 of the 14 where our defect was charged (mostly O–H), and too small in 15 of the 22 where it was neutral. On 6 shifts between two forms of a guest, mostly in heavily doped or implanted samples, r²SCAN's mean miss was 2.55 eV (89%), with every sign right. Most of that miss is from two shifts in SiO₂ between forms of opposite charge, which it made about 2.5 times too large.", "known_error": "In our tests in r²SCAN, a cell about twice as large moved 35 shifts at 16 charged defects by a mean 0.02 eV (1.5% of their mean size) and at most 0.08, and 12 shifts at 6 neutral ones by a mean 0.04 eV (6%) and at most 0.15, at a deep defect in silicon. A cutoff of 600 eV with harder PAW files for the light elements moved 20 shifts by a mean 0.01 eV (0.7%). Like atoms' core levels in the perfect cells differ by up to 0.04 eV, and mostly by under 0.01, so a shift of under 0.1 eV means little. Searching 61 defects again, with three times the random moves, found a lower state at 7 of their 183 stable charges (4%).", "notes": ["In our tests on a few gas molecules, the frozen core of this PAW file for S made S 2p shifts about 6% larger than all-electron ΔSCF's in PySCF."], "lines": [{"line": "S 2p", "atom": "S1", "which": "the defect's own S", "neighbours_in_r²SCAN": "3 O at 1.64 to 2.02 Å, 3 Hf at 2.52 to 3.03 Å and 1 Y at 3.09 Å", "Bader_charge_in_r²SCAN_e": 0.93, "against": "the line of S_O(0) in the same crystal", "shift_eV": {"r²SCAN": 5.71, "HSE06": 5.93, "PBEsol": 5.37}, "agreement_between_methods": "The three methods agree on the sign. They span 0.56 eV, or 10% of their mean size.", "parts_in_r²SCAN_eV": {"initial_state": 5.52, "screening": 0.19}, "alignment_and_images_included_in_r²SCAN_eV": 0.53, "reference_sites_in_r²SCAN": [{"neighbours": "5 Hf at 2.37 to 3.18 Å and 8 O at 2.68 to 3.00 Å", "Bader_charge_e": -1.11}]}, {"line": "Y 3d", "atom": "Y2", "which": "the defect's own Y", "neighbours_in_r²SCAN": "6 O at 2.11 to 2.29 Å and 1 S at 3.09 Å", "Bader_charge_in_r²SCAN_e": 2.22, "against": "the line of Y_Hf(-1) in the same crystal", "shift_eV": {"r²SCAN": 1.37, "HSE06": 1.43, "PBEsol": 1.32}, "agreement_between_methods": "The three methods agree on the sign. They span 0.11 eV, or 8% of their mean size.", "parts_in_r²SCAN_eV": {"initial_state": 1.4, "screening": -0.03}, "alignment_and_images_included_in_r²SCAN_eV": 0.83, "reference_sites_in_r²SCAN": [{"neighbours": "7 O at 2.16 to 2.35 Å", "Bader_charge_e": 2.23}]}, {"line": "O 1s", "atom": "O4", "which": "the O whose bonds the defect changes most, or one of several such, which is on or near a site of its own, 1.7 Å from the nearest part of the defect", "neighbours_in_r²SCAN": "1 S at 1.73 Å, 2 Hf at 2.17 to 2.34 Å and 1 Y at 2.28 Å", "Bader_charge_in_r²SCAN_e": -1.23, "against": "the line of O on the same kind of site in the perfect crystal", "shift_eV": {"r²SCAN": 2.14, "HSE06": 2.19, "PBEsol": 2.05}, "shift_from_the_mean_line_of_all_its_sites_eV": {"r²SCAN": 1.9, "HSE06": 1.94, "PBEsol": 1.81}, "agreement_between_methods": "The three methods agree on the sign. They span 0.14 eV, or 7% of their mean size.", "parts_in_r²SCAN_eV": {"initial_state": 2.27, "screening": -0.13}, "alignment_and_images_included_in_r²SCAN_eV": 0.6, "reference_sites_in_r²SCAN": [{"share": 0.5, "neighbours": "4 Hf at 2.14 to 2.25 Å", "Bader_charge_e": -1.35, "shift_from_the_mean_eV": 0.24}, {"is_this_atom's": true, "share": 0.5, "neighbours": "3 Hf at 2.04 to 2.14 Å", "Bader_charge_e": -1.29, "shift_from_the_mean_eV": -0.24}]}], "structure_in_r²SCAN": {"shape": "One S lies between the sites, with 3 O at 1.64 to 2.02 Å, 3 Hf at 2.52 to 3.03 Å and 1 Y at 3.09 Å. One Y lies on a 7-fold site of Hf, with 6 O at 2.11 to 2.29 Å and 1 S at 3.09 Å. A 3-fold site of O is empty, 1.97 Å from the S and 2.30 Å from the Y. Those two atoms are 3.09 Å apart. The empty site of O is of kind 2 of 2, which has 3 Hf at 2.04 to 2.14 Å in the perfect crystal.", "largest_force_eV_per_Å": 0.04, "triplet_above_the_closed_shell_at_this_structure_and_k_point_eV": 2.57, "nearest_and_most_shifted_atoms": {"columns": "atom, x, y and z (Å from the defect's middle), Bader charge (e), and initial-state shift (eV; Hf 4f, O 1s, S 2p and Y 3d) from its own site in the perfect crystal, or for one of the defect's own atoms from its reference", "rows": ["S1 0.617 1.414 0.109 +0.93 +5.52", "Y2 -0.713 -1.121 -1.047 +2.22 +1.40", "O3 0.846 2.906 -0.544 -1.25 +2.99", "O4 0.566 0.719 -1.472 -1.23 +2.27", "O5 0.555 2.379 1.884 -1.21 +1.47", "O6 -1.396 -2.521 -2.475 -1.35 +0.42", "O7 1.212 -1.964 -0.556 -1.33 +0.57", "O8 -1.794 -2.557 0.260 -1.36 +0.45", "O9 -2.160 0.193 0.149 -1.38 +0.66", "O10 -1.762 0.147 -2.644 -1.36 +0.44", "Hf11 -1.349 1.342 1.751 +2.56 +0.63", "Hf12 2.104 -1.495 1.221 +2.58 +0.68", "O13 -0.254 0.391 3.235 -1.31 +0.93", "Hf14 2.549 1.589 -1.497 +2.59 +0.82", "O15 0.621 -2.710 1.936 -1.31 +0.70", "O16 -1.805 2.774 0.257 -1.33 +0.66", "Hf17 1.869 3.918 1.257 +2.66 +0.84", "O18 3.390 0.124 -2.654 -1.33 +0.82", "O19 -2.219 2.769 2.894 -1.32 +0.91"]}, "references": {"S_O(0)": "One S lies 0.70 Å from a 3-fold site of O, with 4 Hf at 2.37 to 3.05 Å and 8 O at 2.68 to 3.00 Å. The site of O that holds S is of kind 2 of 2, which has 3 Hf at 2.04 to 2.14 Å in the perfect crystal.", "Y_Hf(-1)": "One Y lies on a 7-fold site of Hf, with 7 O at 2.16 to 2.35 Å."}, "primitive_cell_Å": ["5.1136 0.0000 -0.0068", "0.0000 5.1816 0.0000", "-0.8647 0.0000 5.2237"], "supercell_matrix": [[-1, 2, -1], [1, 2, 1], [2, -1, -1]], "nearest_image_Å": 12.4}, "run_times": ["r²SCAN relaxation in VASP, with core levels and a triplet's single point, 3 runs (144 atoms): 564 to 1,022 s each on 16 vCPUs (AMD EPYC).", "r²SCAN relaxation of the perfect cell in VASP, with core levels and Bader charges (144 atoms): 341 s on 16 vCPUs (AMD EPYC).", "r²SCAN single point in VASP, and its Bader charges in critic2, 4 runs (144 atoms): 262 to 348 s each on 16 vCPUs (AMD EPYC, Intel Xeon).", "r²SCAN single points without a core hole and with each, in VASP, from a semilocal warm-up, 4 runs (144 atoms): 305 to 1,175 s each on 16 vCPUs (AMD EPYC, Intel Xeon).", "HSE06 single point without a core hole, in VASP, from a semilocal warm-up, 4 runs (144 atoms): 1,096 to 1,991 s each on 16 vCPUs (AMD EPYC, Intel Xeon).", "HSE06 single point with a core hole, in VASP, from a semilocal warm-up, 7 runs (144 atoms): 1,254 to 1,760 s each on 16 vCPUs (AMD EPYC, Intel Xeon).", "PBEsol single points without a core hole and with each, in VASP, from a semilocal warm-up, 4 runs (144 atoms): 185 to 611 s each on 16 vCPUs (AMD EPYC, Intel Xeon).", "PBEsol single point without a core hole, in VASP, from a semilocal warm-up (144 atoms): 222 s on 16 vCPUs (AMD EPYC)."]}